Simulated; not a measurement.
{"film": "amorphous As₂Se₃", "gas": "HF", "method": "Plane-wave PAW DFT in VASP 6.6.1, at Γ, in fixed periodic cells with one neutral molecule or atom of the gas. The learned potential PET-MAD-S 1.6, with D3, proposed the sites and paths, and chose the optimiser's steps. Any structure here was then relaxed on r²SCAN+rVV10's own forces, with a cutoff of 400 eV and VASP's standard PAW datasets for most non-metals. Those settings also gave the vibrations, and leave multiple bonds such as N₂'s about 1% too long. Energies are single points at those structures, with more accurate datasets and a cutoff of 600 eV, in r²SCAN+rVV10, rev-vdW-DF2, PBE0-D3(BJ) and r²SCAN. The last lacks long-range dispersion, and any of them may prefer another site or path than the first's. Spin is assumed to be absent. Energies have no zero-point or thermal term, unless they say so.", "cells": "The film is modelled by 6 periodic cells, with no surface, which were chosen from 10 for a low energy and a wide gap. First a learned NEP potential quenched them from the melt at a median of about 0.5 K/ps under 0.3 GPa, and the learned PET-MAD-S 1.6 annealed those. r²SCAN, in an earlier build of our DFT code, then aged each by keeping whichever of over 100 local disturbances lowered it, and r²SCAN+rVV10 relaxed it to zero stress. This case tried 5 of them, with their atoms relaxed again in VASP.", "check_against_measurements": "This case has no verdict of its own. r²SCAN+rVV10's medians, with zero-point energy, were compared with measurements by marks that were set beforehand. Plain, melt-quenched amorphous SiO₂ passes, against silica glass. For He, Ne, H₂, O₂, Ar and N₂ the barriers to diffusion are off by 0.11 eV (14%) on average, and the permeabilities, at 200 to 1,000 °C, by a factor of 5. With Kr too, the permeabilities' activation energies are off by 0.16 eV (19%). Ar's barriers are too high, and O₂'s and N₂'s too low. SiO₂ of ordinary density that was built by bond switching is too open: its permeabilities are about 30 times too high, and their activation energies just miss their mark of 25%. A looser set of four barriers to diffusion, whose real films may differ from these cells, is off by 44%, and misses its mark of 35%. He's in amorphous ZrSiO₄ is within 1%, and water's is too low by under 10% in SiO₂ and by about a quarter in porous SiCOH, but H₂'s in hydrogenated carbon is six times too high. Against membranes that probably have pores or defects, with no mark, the activation energies of He and H₂ in SiC:H are six to eight times too high, and in the most methylated SiCOH, He's is about 20% too high and CO₂'s a third of the measured one. So a deposited film may pass a gas far more easily than these cells do.", "known_errors": "These are of the barrier to permeation in r²SCAN+rVV10, with percentages of the values' mean size. A case's cells scatter by 0.42 eV (37%) on average, as a standard deviation, so a median of five is itself rough. In cells of 22 films, nearly all of light elements, eight k-points or single points in a second code (our DFT code) each moved it by under 0.01 eV (under 1%) on average. Relaxing at the final settings moved it by 0.02 eV (1%), mostly through one cell that fell by a fifth. In the learned potential, eight copies of the cell with one molecule lowered it by 0.04 eV (3%) on average, and by up to 0.12 eV, in the 20 that converged. A harder search from another seed gave the same value, to 0.03 eV, in 24 of 28 cells, a lower one in two, a higher one in one, and no path in one. ", "film_alone": {"atoms_in_a_cell": {"As": 42, "Se": 63}, "density_g_per_cm3": 4.41, "median_gap_at_Γ_eV": {"r²SCAN+rVV10": 1.4, "rev-vdW-DF2": 1.16, "PBE0-D3(BJ)": 2.58, "r²SCAN": 1.42}}, "definitions": "A cell's path is the lowest that was found on which the gas can go on without end, in any one direction, through the periodic film. A window is a narrow place between two voids, and a top is a maximum of the energy along a path. The barrier to permeation is the highest top's energy minus the free gas's, and is negative where the whole path lies below that. The barrier to diffusion is that top's energy minus the cell's lowest site's, for a gas that has come to equilibrium among the sites. The gas has to stay whole, with no new covalent bond, though it may bind to a metal's ion, and H₂O, NH₃, HF and H₂ to any cation. Nothing here includes pinholes, cracks, grain boundaries, pores wider than a cell or transport after a reaction, any of which can carry far more in a real film. The potential searched the windows, dropping any hop in which the gas reacts, and it alone shows that a path joins up. DFT converged those of its tops that could be the highest, and their rivals, and then relaxed to both sides of the highest. A ring is a loop of the film's bonds at that top. The gas is followed in straight lines from the top to the minima on both sides, and may cross the smallest ring well before or after the top, which counts only if that ring is still whole. A larger ring is also named if one was found around the gas at the top. A top's lowest vibration is taken for the one along the path, and is left out. The gas's vibrations are harmonic, with the film held. One whose force constant is negative or under 0.05 eV/Å² is listed as soft, and is raised to that wherever it's used. The film's strain energy is that of its atoms as they stand, with the gas taken away, minus the relaxed film's. Two of the film's atoms count as bonded up to 0.33 Å beyond their covalent radii's sum, but not a metal to a metal, Si or Ge, nor two cations that only share an edge. A bond is listed as broken or made only if their distance also changes by more than 0.5 Å.", "cells_with_a_value": 5, "doubts": ["Some of these results are doubtful; see the notes after them."], "median_barrier_to_permeation_eV": {"r²SCAN+rVV10": 0.25, "rev-vdW-DF2": 0.22, "PBE0-D3(BJ)": 0.27, "r²SCAN": 0.38}, "methods_with_dispersion_agree_on_that": {"on_the_sign": true, "spread_eV": 0.05, "as_a_percent_of_r²SCAN+rVV10's": 20}, "median_barrier_to_diffusion_eV": {"r²SCAN+rVV10": 0.76, "rev-vdW-DF2": 0.66, "PBE0-D3(BJ)": 0.72, "r²SCAN": 0.74}, "r²SCAN+rVV10's_medians_with_the_gas's_zero-point_energy_eV": {"permeation": 0.3, "diffusion": 0.75}, "rough_permeability": {"about": "By transition-state theory at each cell's highest top alone: (kT/h) × (q_top/q_gas) × exp(−E/kT) × L²/(3V) ÷ RT. E is the barrier to permeation with no zero-point energy, L the path's repeat and V the cell's volume. q_top is the partition function of the gas's vibrations there, less the lowest, and q_gas the free ideal gas's in a unit volume, both from the bottoms of their wells. Every method takes r²SCAN+rVV10's vibrations. For a dilute gas, the flux through a film is this times the difference in pressure, divided by the thickness. It leaves out other paths and tops, tunnelling, the film's own motion and any change in the film on heating. It's therefore uncertain by a power of ten at best, and by many where the barrier is high, the film is cold or the cells differ. At 25 °C the median cell's lowest site would be half full at about 1e3 Pa, above which the gas isn't dilute and this may not hold.", "median_log10_of_mol_per_m_s_Pa": {"25 °C": {"r²SCAN+rVV10": -19.2, "rev-vdW-DF2": -19.0, "PBE0-D3(BJ)": -19.4, "r²SCAN": -21.4}, "200 °C": {"r²SCAN+rVV10": -17.5, "rev-vdW-DF2": -17.5, "PBE0-D3(BJ)": -17.6, "r²SCAN": -18.8}, "400 °C": {"r²SCAN+rVV10": -16.5, "rev-vdW-DF2": -16.7, "PBE0-D3(BJ)": -16.6, "r²SCAN": -17.5}}, "r²SCAN+rVV10's_in_each_cell": {"25 °C": [-20.2, -19.2, -20.3, -15.3, -15.2], "200 °C": [-18.3, -17.5, -18.3, -14.9, -14.6], "400 °C": [-17.3, -16.5, -17.3, -14.6, -14.3]}}, "by_cell": {"cell 1": {"search": "The potential tried 93 windows and relaxed 145 hops among 197 sites, in 80,040 force calls. The path repeats after 14.4 Å. DFT was run at 7 of its 21 tops, and at 9 of rival paths.", "highest_top": {"energy_above_the_free_gas_eV": {"r²SCAN+rVV10": 0.28, "rev-vdW-DF2": 0.26, "PBE0-D3(BJ)": 0.34, "r²SCAN": 0.42}, "r²SCAN+rVV10": {"it_is": "a converged saddle", "zero-point_energy_above_the_free_gas's_eV": 0.04, "gas's_wavenumbers_per_cm": [180, 240, 540, 690, 3100], "gas's_bonds_Å": [0.971], "nearest_contacts_Å": "H···Se 2.04, F···As 2.66, H···As 2.75, F···Se 2.87, H···Se 3.36, F···As 3.61", "gas's_Bader_charge": -0.12, "from_its_centre_to_the_untouched_film's_nearest_atom_Å": 2.24, "film's_largest_move_Å": "Se 0.78", "film's_strain_energy_eV": 0.44, "film's_bonds_changed": "none", "gas's_atoms_from_its_centre_Å": "F 0.01 -0.01 -0.05; H -0.22 0.17 0.88", "film's_atoms_within_4_Å_of_that_centre": "As 0.22 2.44 -1.07; Se -0.47 -0.41 2.82; Se -0.21 -1.96 -2.14; As -0.56 -2.46 1.63; As 3.48 0.50 0.81; Se 0.38 1.49 -3.32; Se -2.37 2.62 1.68; Se -3.69 -0.86 -1.04"}}, "barrier_to_diffusion_eV": {"r²SCAN+rVV10": 0.81, "rev-vdW-DF2": 0.74, "PBE0-D3(BJ)": 0.81, "r²SCAN": 0.81}, "the_step_across_that_top_in_r²SCAN+rVV10": {"gas's_move_Å": 3.3, "film's_largest_move_Å": 1.1, "smallest_ring_found_that_the_gas_passes_through": "our search found none, but can miss a large one", "top_above_the_minima_on_its_two_sides,_at_the_relaxations'_settings_eV": [0.51, 0.39]}}, "cell 2": {"search": "The potential tried 71 windows and relaxed 128 hops among 186 sites, in 75,229 force calls. The path repeats after 19.9 Å. DFT was run at 7 of its 23 tops, and at 9 of rival paths.", "highest_top": {"energy_above_the_free_gas_eV": {"r²SCAN+rVV10": 0.25, "rev-vdW-DF2": 0.29, "PBE0-D3(BJ)": 0.27, "r²SCAN": 0.38}, "r²SCAN+rVV10": {"zero-point_energy_above_the_free_gas's_eV": 0.04, "gas's_wavenumbers_per_cm": [90, 250, 500, 600, 3330], "gas's_bonds_Å": [0.961], "nearest_contacts_Å": "H···Se 2.14, F···Se 2.69, H···As 2.74, F···Se 3.21, F···As 3.29, H···Se 3.33", "gas's_Bader_charge": -0.1, "from_its_centre_to_the_untouched_film's_nearest_atom_Å": 1.81, "film's_largest_move_Å": "Se 3.40", "film's_strain_energy_eV": 0.48, "part_of_that_which_stays_once_the_film_is_relaxed_without_the_gas_eV": 0.1, "film's_bonds_changed": "none", "gas's_atoms_from_its_centre_Å": "F 0.02 -0.04 0.01; H -0.35 0.82 -0.19", "film's_atoms_within_4_Å_of_that_centre": "Se 2.55 -0.74 0.59; As -2.47 -0.50 -1.31; Se -2.19 1.83 -0.60; Se 0.47 0.74 3.09; As 1.77 -2.80 -0.38; Se -0.45 -3.67 0.25; Se -0.48 1.70 -3.40"}}, "barrier_to_diffusion_eV": {"r²SCAN+rVV10": 0.76, "rev-vdW-DF2": 0.74, "PBE0-D3(BJ)": 0.72, "r²SCAN": 0.74}, "the_step_across_that_top_in_r²SCAN+rVV10": {"gas's_move_Å": 3.5, "film's_largest_move_Å": 0.9, "smallest_ring_found_that_the_gas_passes_through": "our search found none, but can miss a large one", "top_above_the_minima_on_its_two_sides,_at_the_relaxations'_settings_eV": [0.16, 0.36]}}, "cell 3": {"search": "The potential tried 86 windows and relaxed 103 hops among 154 sites, in 68,290 force calls. The path repeats after 20.1 Å. DFT was run at 4 of its 24 tops, and at 12 of rival paths.", "highest_top": {"energy_above_the_free_gas_eV": {"r²SCAN+rVV10": 0.3, "rev-vdW-DF2": 0.22, "PBE0-D3(BJ)": 0.39, "r²SCAN": 0.45}, "r²SCAN+rVV10": {"it_is": "a converged saddle", "zero-point_energy_above_the_free_gas's_eV": 0.04, "gas's_wavenumbers_per_cm": [210, 280, 670, 690, 2920], "gas's_bonds_Å": [0.981], "nearest_contacts_Å": "H···Se 2.03, F···As 2.55, F···As 2.66, F···Se 2.93, H···As 3.10, H···Se 3.35", "gas's_Bader_charge": -0.13, "from_its_centre_to_the_untouched_film's_nearest_atom_Å": 2.06, "film's_largest_move_Å": "Se 0.82", "film's_strain_energy_eV": 0.45, "film's_bonds_changed": "none", "gas's_atoms_from_its_centre_Å": "F 0.01 0.00 0.05; H -0.11 0.02 -0.93", "film's_atoms_within_4_Å_of_that_centre": "As 1.03 -1.61 1.74; As -0.25 2.64 0.22; Se 0.03 -2.92 -0.06; Se -0.61 0.44 -2.85; Se -3.23 0.97 -0.19; Se 0.01 2.15 2.63; As -2.05 -0.20 3.02; As -2.89 -0.27 -2.27"}}, "barrier_to_diffusion_eV": {"r²SCAN+rVV10": 0.82, "rev-vdW-DF2": 0.66, "PBE0-D3(BJ)": 0.83, "r²SCAN": 0.82}, "the_step_across_that_top_in_r²SCAN+rVV10": {"gas's_move_Å": 3.6, "film's_largest_move_Å": 1.0, "smallest_ring_found_that_the_gas_passes_through": "our search found none, but can miss a large one", "top_above_the_minima_on_its_two_sides,_at_the_relaxations'_settings_eV": [0.58, 0.2]}}, "cell 4": {"search": "The potential tried 71 windows and relaxed 133 hops among 191 sites, in 79,829 force calls. The path repeats after 14.6 Å. DFT was run at 9 of its 18 tops, and at 7 of rival paths.", "highest_top": {"energy_above_the_free_gas_eV": {"r²SCAN+rVV10": 0.02, "rev-vdW-DF2": 0.06, "PBE0-D3(BJ)": 0.09, "r²SCAN": 0.18}, "r²SCAN+rVV10": {"it_is": "a converged saddle", "zero-point_energy_above_the_free_gas's_eV": 0.03, "gas's_wavenumbers_per_cm": [110, 160, 190, 540, 3660], "gas's_bonds_Å": [0.949], "nearest_contacts_Å": "H···Se 2.60, H···Se 2.70, F···As 2.87, F···As 2.89, F···Se 3.25, H···As 3.42", "gas's_Bader_charge": -0.07, "from_its_centre_to_the_untouched_film's_nearest_atom_Å": 2.19, "film's_largest_move_Å": "As 1.02", "film's_strain_energy_eV": 0.33, "film's_bonds_changed": "none", "gas's_atoms_from_its_centre_Å": "F 0.04 0.02 0.00; H -0.81 -0.39 0.08", "film's_atoms_within_4_Å_of_that_centre": "As 1.12 -0.99 -2.47; As 0.64 -1.26 2.52; Se -2.27 1.60 0.90; Se 3.01 -0.01 -1.34; Se -2.21 -2.68 -0.19; As 0.97 2.40 2.47; As 3.18 -1.71 0.35; Se -0.34 0.68 3.57; Se 2.89 -0.38 2.35; As -3.06 1.69 -1.43; As -0.17 2.38 -3.08"}}, "barrier_to_diffusion_eV": {"r²SCAN+rVV10": 0.56, "rev-vdW-DF2": 0.57, "PBE0-D3(BJ)": 0.54, "r²SCAN": 0.58}, "the_step_across_that_top_in_r²SCAN+rVV10": {"gas's_move_Å": 0.5, "film's_largest_move_Å": 0.4, "top_above_the_minima_on_its_two_sides,_at_the_relaxations'_settings_eV": [0.09, 0.01]}}, "cell 5": {"search": "The potential tried 74 windows and relaxed 106 hops among 131 sites, in 60,739 force calls. The path repeats after 20.3 Å. DFT was run at 4 of its 13 tops, and at 12 of rival paths.", "highest_top": {"energy_above_the_free_gas_eV": {"r²SCAN+rVV10": 0.05, "rev-vdW-DF2": 0.11, "PBE0-D3(BJ)": 0.06, "r²SCAN": 0.2}, "r²SCAN+rVV10": {"it_is": "a converged saddle", "zero-point_energy_above_the_free_gas's_eV": 0.02, "gas's_wavenumbers_per_cm": [80, 130, 190, 400, 3680], "gas's_bonds_Å": [0.946], "nearest_contacts_Å": "H···Se 2.44, H···Se 2.47, F···Se 2.96, F···As 2.97, F···Se 3.06, F···As 3.24", "gas's_Bader_charge": -0.08, "from_its_centre_to_the_untouched_film's_nearest_atom_Å": 2.54, "film's_largest_move_Å": "Se 0.85", "film's_strain_energy_eV": 0.26, "film's_bonds_changed": "none", "gas's_atoms_from_its_centre_Å": "F 0.02 -0.04 -0.02; H -0.30 0.75 0.40", "film's_atoms_within_4_Å_of_that_centre": "Se 1.52 0.07 -2.56; As 2.05 -1.79 1.24; Se 0.11 -3.04 0.53; Se -1.84 2.50 -0.30; Se -0.16 1.81 2.63; As -0.60 -1.00 -3.06; Se -2.90 -1.06 1.38; As -1.10 -2.21 2.48"}}, "barrier_to_diffusion_eV": {"r²SCAN+rVV10": 0.62, "rev-vdW-DF2": 0.63, "PBE0-D3(BJ)": 0.55, "r²SCAN": 0.63}, "the_step_across_that_top_in_r²SCAN+rVV10": {"gas's_move_Å": 3.8, "film's_largest_move_Å": 0.4, "smallest_ring_found_that_the_gas_passes_through": "our search found none, but can miss a large one", "top_above_the_minima_on_its_two_sides,_at_the_relaxations'_settings_eV": [0.17, 0.44]}}}, "notes_on_the_results": {"doubts": ["The search in cell 1 stopped at its limit, so a lower path is more likely to have been missed there.", "The search in cell 2 stopped at its limit, so a lower path is more likely to have been missed there.", "The search in cell 3 stopped at its limit, so a lower path is more likely to have been missed there.", "Across cell 4's highest top the gas's centre moves only 0.5 Å, so there it only turns or shifts, and a lower path may avoid that.", "The search in cell 4 stopped at its limit, so a lower path is more likely to have been missed there."]}, "run_times": ["r²SCAN+rVV10 relaxation and vibrations of the free gas, in VASP (2 atoms): 341 s on 16 vCPUs (Intel Xeon).", "single points in r²SCAN+rVV10, then rev-vdW-DF2, then r²SCAN, then PBE0-D3(BJ), in VASP, 16 runs (2 to 107 atoms): 238 to 10,330 s each on 16 vCPUs (AMD EPYC, Intel Xeon).", "r²SCAN+rVV10 relaxation of the film alone, in VASP, 11 runs (105 atoms): 511 to 1,523 s each on 16 vCPUs (AMD EPYC, Intel Xeon).", "the search for sites and paths with the learned potential PET-MAD-S 1.6, 5 runs (107 atoms): 5,753 to 10,340 s each on 16 vCPUs (AMD EPYC, Intel Xeon).", "r²SCAN+rVV10 relaxation of the gas at a site, in VASP, 20 runs (107 atoms): 479 to 2,555 s each on 16 vCPUs (AMD EPYC, Intel Xeon).", "r²SCAN+rVV10 search for the saddle at a top, in VASP, 80 runs (107 atoms): 766 to 8,132 s each on 16 vCPUs (AMD EPYC, Intel Xeon).", "r²SCAN+rVV10 relaxations from both sides of the highest top, in VASP, 5 runs (107 atoms): 1,485 to 3,534 s each on 16 vCPUs (AMD EPYC, Intel Xeon).", "single points in r²SCAN+rVV10, in VASP, 10 runs (105 atoms): 635 to 1,830 s each on 16 vCPUs (AMD EPYC, Intel Xeon).", "r²SCAN+rVV10 vibrations of the gas in the held film, in VASP, 10 runs (107 atoms): 890 to 3,489 s each on 16 vCPUs (AMD EPYC, Intel Xeon)."]}